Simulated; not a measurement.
{"material": "Ru(0001) on CaTiO₃(100) (orthorhombic perovskite structure)", "family": "metal films on oxides and halides", "design": {"metal": "Ru(0001)", "substrate": "CaTiO3(100)"}, "interface": "Ru(0001) on CaTiO₃(100) (orthorhombic perovskite structure)", "metal_structure": "hcp", "model": "A clean film on a clean face, at 0 K. It is strained to a common cell with at least six of its atoms to a layer, and never to a smaller one or a multiple of that, even where the two lattices match, so it usually meets the face at many different sites. The work of adhesion is the work to part them, or twice the metal's surface energy if that is less. The contact angle follows from it by the Young–Dupré equation.", "method": "r²SCAN+rVV10 with PAW at 450 eV, in the DFT code. The learned potential PET-MAD searched for the face's reconstruction and the film's placing, and DFT relaxed the lowest that it found, with the ceramic's lower half held and the film's outer layers rigid. There is no dipole correction. Each material's crystal and surface energy, and an insulator's band edges, were calculated once beforehand, and aren't among this design's timed runs.", "check_against_measurements": {"summary": "The work of adhesion was compared with published wetting, mostly read at second hand (Harding 1970, Ogino 1973, Li 1992, Gladkikh 2015, and others). Nearly all is of liquid drops, whose works were divided by 0.78, the median ratio of the liquids' measured tensions to the calculated surface energies. On 46 pairs, changes were 0.73 J/m² off, against 0.84 for predicting none, but changes of substrate alone were no better than predicting none, and Fe, Co and Ni on silica came out about 1 J/m² too low. So the least change is supported only for a change of metal. A single contact angle, fitted to all pairs, does better, at 0.60. Pairs that reacted in the laboratory were left out, though some are allowed here, such as Ti on MgO. The angle was not scored, and the height and the barrier are unchecked. Three pairs that were found later, on Y₂O₃ and BaTiO₃, were missed by 0.4 to 0.6 J/m², and leave those figures nearly as they are. Only 16 of the listed crystals were compared, so the rest are unchecked, as are films of Sb, Bi and compounds.", "properties": {"work of adhesion": {"bar": "missed, with an error in a change of 0.73 J/m² where at most 0.45 was allowed, and 73% of signs right where 80% were needed", "least_change_taken_as_resolved": "0.8 J/m²"}}, "failed": {"a work of adhesion's change between two substrates": "an error in a change of 0.68 J/m², against a bar of 0.45 and 0.60 for predicting no change"}}, "warnings": ["A barrier below about 1 eV may be no barrier at all, since r²SCAN's Fermi level stops near its own conduction edge, which lies up to 0.8 eV below HSE06's.", "There is no Hubbard U, and no spin unless the metal is a magnet, so electrons that pass to the oxide's cations are poorly described."], "work_of_adhesion_J_per_m2": 1.35, "work_to_part_J_per_m2": 1.35, "work_to_part_before_sides_relax_J_per_m2": 2.2, "work_to_part_by_PET_MAD_J_per_m2": 0.73, "given_back_as_sides_relax_J_per_m2": {"film": 0.05, "ceramic": 0.8}, "contact_angle_degrees": 126, "metal_surface_energy_J_per_m2": 3.24, "ceramic_surface_energy_mean_of_both_faces_J_per_m2": 1.37, "first_layer_above_highest_ceramic_atom_angstrom": 1.64, "first_layer_to_nearest_ceramic_atom": {"Ru–O": {"least_angstrom": 2.01, "mean_angstrom": 2.51, "film_atoms": 20, "film_atoms_near_the_least": 11, "near_means_within_angstrom": 0.35}, "Ru–Ca": {"least_angstrom": 2.91, "mean_angstrom": 3.46, "film_atoms": 20, "film_atoms_near_the_least": 8, "near_means_within_angstrom": 0.35}, "Ru–Ti": {"least_angstrom": 2.8, "mean_angstrom": 3.34, "film_atoms": 20, "film_atoms_near_the_least": 6, "near_means_within_angstrom": 0.35}}, "in_the_top_angstrom_of_a_cell_of_the_bare_face": "4 O, 1 Ca and 2 Ti", "area_angstrom2": 122.1, "film_principal_strains": [-0.0076, -0.0223], "angle_as_laid_between_film_shortest_in_plane_bond_and_face_shortest_repeat_degrees": 0.0, "k_mesh": [5, 1, 1], "electron_barrier_with_HSE06_edges_eV": 0.31, "ceramic_HSE06_gap_on_its_mesh_eV": 3.94, "barrier_range_over_the_middle_atoms_eV": 0.78, "barrier_definition": "The bulk's HSE06 conduction edge, lined up on the electrostatic potential at the slab's middle atoms, less the slab's r²SCAN+rVV10 Fermi level. The range is the span of those atoms' line-ups. That span is between single sites of a thin, relaxed slab, and isn't the mean's error. In 173 test designs the innermost atoms alone moved the mean by at most about 0.25 eV.", "bulk_HSE06_and_r2SCAN_edges_seconds_on_16_CPUs": 83, "crystals": ["CaTiO₃ is indexed in Pnma, with a = 5.435 Å, b = 7.608 Å, c = 5.350 Å, as DFT relaxed it. It started from the Crystallography Open Database's entry 1567488, which PET-MAD relaxed first."], "structure_relaxed_by_PET_MAD": {"cell_angstrom": [[0.0, 5.35, 0.0], [-22.823, 0.0, 0.0], [0.0, 0.0, 29.489]], "elements": ["O", "O", "O", "O", "O", "O", "Ca", "Ca", "Ca", "O", "O", "O", "Ti", "Ti", "Ti", "Ti", "Ti", "Ti", "O", "O", "O", "Ca", "Ca", "Ca", "O", "O", "O", "O", "O", "O", "O", "O", "O", "O", "O", "O", "Ca", "Ca", "Ca", "O", "O", "O", "Ti", "Ti", "Ti", "Ti", "Ti", "Ti", "O", "O", "O", "Ca", "Ca", "Ca", "O", "O", "O", "O", "O", "O", "O", "O", "O", "O", "O", "O", "Ca", "Ca", "Ca", "O", "O", "O", "Ti", "Ti", "Ti", "Ti", "Ti", "Ti", "O", "O", "O", "Ca", "Ca", "Ca", "O", "O", "O", "O", "O", "O", "O", "O", "O", "O", "O", "O", "Ca", "Ca", "Ca", "O", "O", "O", "Ti", "Ti", "Ti", "Ti", "Ti", "Ti", "O", "O", "O", "Ca", "Ca", "Ca", "O", "O", "O", "O", "O", "O", "Ru", "Ru", "Ru", "Ru", "Ru", "Ru", "Ru", "Ru", "Ru", "Ru", "Ru", "Ru", "Ru", "Ru", "Ru", "Ru", "Ru", "Ru", "Ru", "Ru", "Ru", "Ru", "Ru", "Ru", "Ru", "Ru", "Ru", "Ru", "Ru", "Ru", "Ru", "Ru", "Ru", "Ru", "Ru", "Ru", "Ru", "Ru", "Ru", "Ru", "Ru", "Ru", "Ru", "Ru", "Ru", "Ru", "Ru", "Ru", "Ru", "Ru", "Ru", "Ru", "Ru", "Ru", "Ru", "Ru", "Ru", "Ru", "Ru", "Ru", "Ru", "Ru", "Ru", "Ru", "Ru", "Ru", "Ru", "Ru", "Ru", "Ru", "Ru", "Ru", "Ru", "Ru", "Ru", "Ru", "Ru", "Ru", "Ru", "Ru"], "positions_angstrom": [[-3.908, 1.726, 5.5], [-11.515, 1.726, 5.5], [-19.123, 1.726, 5.5], [-7.503, 1.726, 5.5], [-15.111, 1.726, 5.5], [-22.719, 1.726, 5.5], [-1.901, 2.681, 6.242], [-9.509, 2.681, 6.242], [-17.117, 2.681, 6.242], [-5.705, 4.988, 6.15], [-13.313, 4.988, 6.15], [-20.921, 4.988, 6.15], [-22.739, 0.257, 6.456], [-7.523, 0.257, 6.456], [-15.131, 0.257, 6.456], [-3.887, 0.257, 6.456], [-11.495, 0.257, 6.456], [-19.103, 0.257, 6.456], [-1.902, 0.121, 6.401], [-9.509, 0.121, 6.401], [-17.117, 0.121, 6.401], [-5.705, 2.774, 6.592], [-13.313, 2.774, 6.592], [-20.921, 2.774, 6.592], [-3.572, 3.74, 7.515], [-11.18, 3.74, 7.515], [-18.788, 3.74, 7.515], [-0.231, 3.74, 7.515], [-7.838, 3.74, 7.515], [-15.446, 3.74, 7.515], [-4.096, 1.06, 8.074], [-11.704, 1.06, 8.074], [-19.312, 1.06, 8.074], [-7.314, 1.06, 8.074], [-14.922, 1.06, 8.074], [-22.53, 1.06, 8.074], [-1.902, 5.338, 8.905], [-9.51, 5.338, 8.905], [-17.118, 5.338, 8.905], [-5.706, 3.09, 9.055], [-13.313, 3.09, 9.055], [-20.921, 3.09, 9.055], [-0.005, 2.808, 9.106], [-7.613, 2.808, 9.106], [-15.221, 2.808, 9.106], [-3.799, 2.808, 9.106], [-11.406, 2.808, 9.106], [-19.014, 2.808, 9.106], [-1.902, 2.283, 9.19], [-9.509, 2.283, 9.19], [-17.117, 2.283, 9.19], [-5.706, 0.095, 9.478], [-13.313, 0.095, 9.478], [-20.921, 0.095, 9.478], [-3.496, 4.233, 10.292], [-11.104, 4.233, 10.292], [-18.712, 4.233, 10.292], [-0.308, 4.233, 10.292], [-7.916, 4.233, 10.292], [-15.524, 4.233, 10.292], [-4.075, 1.557, 10.793], [-11.711, 1.554, 10.812], [-19.296, 1.547, 10.813], [-7.333, 1.558, 10.79], [-14.934, 1.55, 10.813], [-22.525, 1.552, 10.813], [-1.904, 2.741, 11.565], [-9.514, 2.747, 11.571], [-17.115, 2.736, 11.554], [-5.704, 4.977, 11.818], [-13.333, 4.957, 11.868], [-20.902, 4.96, 11.872], [-22.835, 0.09, 11.919], [-7.603, 0.108, 11.922], [-15.226, 0.084, 11.927], [-3.813, 0.102, 11.925], [-11.405, 0.094, 11.923], [-19.004, 0.078, 11.928], [-1.886, 0.383, 12.03], [-9.524, 0.388, 12.027], [-17.114, 0.379, 11.998], [-5.708, 2.694, 12.048], [-13.328, 2.678, 12.094], [-20.895, 2.683, 12.075], [-3.526, 3.698, 12.932], [-11.14, 3.726, 13.012], [-18.655, 3.68, 13.05], [-0.275, 3.708, 13.002], [-7.881, 3.704, 12.931], [-15.578, 3.689, 13.056], [-4.047, 1.024, 13.552], [-11.657, 1.011, 13.592], [-19.182, 0.988, 13.591], [-7.363, 1.031, 13.547], [-15.04, 1.004, 13.587], [-22.591, 0.984, 13.605], [-1.862, 0.024, 14.477], [-9.547, 0.038, 14.466], [-17.118, -0.009, 14.453], [-5.706, 2.936, 14.462], [-13.334, 2.888, 14.458], [-20.895, 2.862, 14.43], [-0.058, 2.733, 14.539], [-7.658, 2.821, 14.513], [-15.261, 2.744, 14.62], [-3.754, 2.812, 14.512], [-11.349, 2.758, 14.562], [-18.973, 2.731, 14.62], [-1.903, 2.286, 14.679], [-9.511, 2.298, 14.663], [-17.113, 2.202, 15.1], [-5.707, -0.034, 14.82], [-13.341, -0.072, 14.766], [-20.892, -0.089, 14.752], [-3.613, 4.347, 15.506], [-11.308, 4.239, 15.729], [-18.899, 4.276, 15.656], [-0.065, 4.179, 15.734], [-7.805, 4.354, 15.508], [-15.357, 4.288, 15.663], [-10.313, 3.37, 17.589], [-10.279, 6.111, 17.634], [-12.503, 4.685, 17.608], [-14.851, 3.444, 17.535], [-12.558, 7.34, 17.605], [-14.814, 6.096, 17.588], [-17.144, 4.725, 17.653], [-19.42, 3.435, 17.529], [-17.116, 7.361, 17.489], [-19.412, 6.075, 17.582], [-21.76, 4.698, 17.596], [-23.95, 3.398, 17.599], [-21.689, 7.346, 17.6], [-23.971, 6.098, 17.653], [-26.278, 4.681, 17.528], [-28.541, 3.318, 17.622], [-26.272, 7.341, 17.621], [-28.535, 6.094, 17.667], [-30.795, 4.683, 17.535], [-30.803, 7.336, 17.62], [-9.51, 4.708, 19.67], [-9.528, 7.398, 19.68], [-11.817, 6.046, 19.698], [-14.085, 4.714, 19.664], [-11.804, 3.363, 19.703], [-14.103, 7.396, 19.66], [-16.376, 6.064, 19.668], [-18.662, 4.713, 19.687], [-16.361, 3.348, 19.657], [-18.66, 7.402, 19.616], [-20.934, 6.045, 19.666], [-23.23, 4.719, 19.706], [-20.926, 3.374, 19.671], [-23.222, 7.404, 19.699], [-25.518, 6.034, 19.69], [-27.77, 4.703, 19.688], [-25.501, 3.376, 19.659], [-27.778, 7.394, 19.726], [-30.085, 6.032, 19.694], [-30.072, 3.378, 19.682], [-10.282, 3.375, 21.861], [-10.282, 6.05, 21.861], [-12.564, 4.712, 21.861], [-14.846, 3.375, 21.861], [-12.564, 7.388, 21.861], [-14.846, 6.05, 21.861], [-17.128, 4.712, 21.861], [-19.411, 3.375, 21.861], [-17.128, 7.388, 21.861], [-19.411, 6.05, 21.861], [-21.693, 4.712, 21.861], [-23.976, 3.375, 21.861], [-21.693, 7.388, 21.861], [-23.976, 6.05, 21.861], [-26.258, 4.712, 21.861], [-28.54, 3.375, 21.861], [-26.258, 7.388, 21.861], [-28.54, 6.05, 21.861], [-30.822, 4.712, 21.861], [-30.822, 7.388, 21.861], [-9.521, 4.712, 23.989], [-9.521, 7.388, 23.989], [-11.803, 6.05, 23.989], [-14.085, 4.712, 23.989], [-11.803, 3.375, 23.989], [-14.085, 7.388, 23.989], [-16.368, 6.05, 23.989], [-18.65, 4.712, 23.989], [-16.368, 3.375, 23.989], [-18.65, 7.388, 23.989], [-20.932, 6.05, 23.989], [-23.215, 4.712, 23.989], [-20.932, 3.375, 23.989], [-23.215, 7.388, 23.989], [-25.497, 6.05, 23.989], [-27.779, 4.712, 23.989], [-25.497, 3.375, 23.989], [-27.779, 7.388, 23.989], [-30.062, 6.05, 23.989], [-30.062, 3.375, 23.989]]}, "structure_relaxed_by_DFT": {"cell_angstrom": [[0.0, 5.35, 0.0], [-22.823, 0.0, 0.0], [0.0, 0.0, 29.489]], "elements": ["O", "O", "O", "O", "O", "O", "Ca", "Ca", "Ca", "O", "O", "O", "Ti", "Ti", "Ti", "Ti", "Ti", "Ti", "O", "O", "O", "Ca", "Ca", "Ca", "O", "O", "O", "O", "O", "O", "O", "O", "O", "O", "O", "O", "Ca", "Ca", "Ca", "O", "O", "O", "Ti", "Ti", "Ti", "Ti", "Ti", "Ti", "O", "O", "O", "Ca", "Ca", "Ca", "O", "O", "O", "O", "O", "O", "O", "O", "O", "O", "O", "O", "Ca", "Ca", "Ca", "O", "O", "O", "Ti", "Ti", "Ti", "Ti", "Ti", "Ti", "O", "O", "O", "Ca", "Ca", "Ca", "O", "O", "O", "O", "O", "O", "O", "O", "O", "O", "O", "O", "Ca", "Ca", "Ca", "O", "O", "O", "Ti", "Ti", "Ti", "Ti", "Ti", "Ti", "O", "O", "O", "Ca", "Ca", "Ca", "O", "O", "O", "O", "O", "O", "Ru", "Ru", "Ru", "Ru", "Ru", "Ru", "Ru", "Ru", "Ru", "Ru", "Ru", "Ru", "Ru", "Ru", "Ru", "Ru", "Ru", "Ru", "Ru", "Ru", "Ru", "Ru", "Ru", "Ru", "Ru", "Ru", "Ru", "Ru", "Ru", "Ru", "Ru", "Ru", "Ru", "Ru", "Ru", "Ru", "Ru", "Ru", "Ru", "Ru", "Ru", "Ru", "Ru", "Ru", "Ru", "Ru", "Ru", "Ru", "Ru", "Ru", "Ru", "Ru", "Ru", "Ru", "Ru", "Ru", "Ru", "Ru", "Ru", "Ru", "Ru", "Ru", "Ru", "Ru", "Ru", "Ru", "Ru", "Ru", "Ru", "Ru", "Ru", "Ru", "Ru", "Ru", "Ru", "Ru", "Ru", "Ru", "Ru", "Ru"], "positions_angstrom": [[-3.908, 1.726, 5.5], [-11.515, 1.726, 5.5], [-19.123, 1.726, 5.5], [-7.503, 1.726, 5.5], [-15.111, 1.726, 5.5], [-22.719, 1.726, 5.5], [-1.901, 2.681, 6.242], [-9.509, 2.681, 6.242], [-17.117, 2.681, 6.242], [-5.705, 4.988, 6.15], [-13.313, 4.988, 6.15], [-20.921, 4.988, 6.15], [-22.739, 0.257, 6.456], [-7.523, 0.257, 6.456], [-15.131, 0.257, 6.456], [-3.887, 0.257, 6.456], [-11.495, 0.257, 6.456], [-19.103, 0.257, 6.456], [-1.902, 0.121, 6.401], [-9.509, 0.121, 6.401], [-17.117, 0.121, 6.401], [-5.705, 2.774, 6.592], [-13.313, 2.774, 6.592], [-20.921, 2.774, 6.592], [-3.572, 3.74, 7.515], [-11.18, 3.74, 7.515], [-18.788, 3.74, 7.515], [-0.231, 3.74, 7.515], [-7.838, 3.74, 7.515], [-15.446, 3.74, 7.515], [-4.096, 1.06, 8.074], [-11.704, 1.06, 8.074], [-19.312, 1.06, 8.074], [-7.314, 1.06, 8.074], [-14.922, 1.06, 8.074], [-22.53, 1.06, 8.074], [-1.902, 5.338, 8.905], [-9.51, 5.338, 8.905], [-17.118, 5.338, 8.905], [-5.706, 3.09, 9.055], [-13.313, 3.09, 9.055], [-20.921, 3.09, 9.055], [-0.005, 2.808, 9.106], [-7.613, 2.808, 9.106], [-15.221, 2.808, 9.106], [-3.799, 2.808, 9.106], [-11.406, 2.808, 9.106], [-19.014, 2.808, 9.106], [-1.902, 2.283, 9.19], [-9.509, 2.283, 9.19], [-17.117, 2.283, 9.19], [-5.706, 0.095, 9.478], [-13.313, 0.095, 9.478], [-20.921, 0.095, 9.478], [-3.496, 4.233, 10.292], [-11.104, 4.233, 10.292], [-18.712, 4.233, 10.292], [-0.308, 4.233, 10.292], [-7.916, 4.233, 10.292], [-15.524, 4.233, 10.292], [-4.104, 1.563, 10.743], [-11.744, 1.554, 10.747], [-19.305, 1.571, 10.786], [-7.307, 1.563, 10.744], [-14.928, 1.57, 10.78], [-22.489, 1.554, 10.751], [-1.96, 2.764, 11.638], [-9.444, 2.765, 11.638], [-17.129, 2.749, 11.575], [-5.704, 4.975, 11.822], [-13.353, 4.976, 11.864], [-20.882, 4.974, 11.868], [-22.848, 0.091, 11.882], [-7.584, 0.084, 11.921], [-15.23, 0.087, 11.889], [-3.824, 0.082, 11.918], [-11.384, 0.096, 11.879], [-19.006, 0.079, 11.898], [-1.881, 0.425, 11.953], [-9.528, 0.422, 11.954], [-17.117, 0.422, 11.947], [-5.705, 2.666, 12.128], [-13.288, 2.682, 12.067], [-20.943, 2.676, 12.088], [-3.562, 3.795, 12.961], [-11.163, 3.807, 12.998], [-18.624, 3.78, 13.087], [-0.251, 3.813, 13.012], [-7.846, 3.794, 12.962], [-15.608, 3.761, 13.063], [-4.067, 1.149, 13.47], [-11.671, 1.096, 13.511], [-19.192, 1.082, 13.564], [-7.342, 1.148, 13.47], [-15.046, 1.067, 13.559], [-22.556, 1.104, 13.516], [-1.891, 0.029, 14.302], [-9.52, 0.037, 14.311], [-17.113, -0.019, 14.36], [-5.706, 2.923, 14.716], [-13.345, 2.959, 14.403], [-20.884, 2.986, 14.418], [-0.059, 2.734, 14.58], [-7.655, 2.778, 14.69], [-15.237, 2.726, 14.582], [-3.757, 2.772, 14.692], [-11.355, 2.742, 14.558], [-18.998, 2.714, 14.616], [-1.869, 2.317, 14.575], [-9.544, 2.331, 14.559], [-17.112, 2.205, 15.062], [-5.702, -0.056, 14.613], [-13.31, -0.078, 14.588], [-20.925, -0.068, 14.596], [-3.592, 4.456, 15.379], [-11.184, 4.329, 15.692], [-18.829, 4.37, 15.75], [-0.271, 4.326, 15.716], [-7.81, 4.463, 15.381], [-15.355, 4.35, 15.698], [-10.292, 3.084, 17.397], [-10.285, 5.787, 17.418], [-12.481, 4.433, 17.418], [-14.829, 3.143, 17.373], [-12.557, 7.106, 17.382], [-14.82, 5.772, 17.356], [-17.133, 4.452, 17.451], [-19.424, 3.121, 17.351], [-17.107, 7.161, 17.288], [-19.408, 5.785, 17.326], [-21.73, 4.43, 17.426], [-23.939, 3.116, 17.394], [-21.678, 7.12, 17.382], [-23.927, 5.772, 17.41], [-26.274, 4.445, 17.381], [-28.522, 3.048, 17.343], [-26.254, 7.095, 17.391], [-28.527, 5.815, 17.474], [-30.782, 4.443, 17.381], [-30.786, 7.087, 17.386], [-9.511, 4.44, 19.495], [-9.509, 7.112, 19.452], [-11.809, 5.8, 19.475], [-14.081, 4.453, 19.479], [-11.802, 3.086, 19.484], [-14.084, 7.12, 19.46], [-16.358, 5.799, 19.453], [-18.638, 4.45, 19.502], [-16.354, 3.1, 19.461], [-18.651, 7.117, 19.415], [-20.905, 5.792, 19.459], [-23.208, 4.438, 19.514], [-20.914, 3.093, 19.482], [-23.206, 7.111, 19.456], [-25.488, 5.782, 19.478], [-27.775, 4.432, 19.481], [-25.491, 3.093, 19.473], [-27.757, 7.115, 19.474], [-30.064, 5.78, 19.499], [-30.062, 3.086, 19.459], [-10.264, 3.104, 21.613], [-10.264, 5.78, 21.613], [-12.546, 4.442, 21.613], [-14.828, 3.104, 21.613], [-12.546, 7.117, 21.613], [-14.828, 5.78, 21.613], [-17.11, 4.442, 21.613], [-19.393, 3.104, 21.613], [-17.11, 7.117, 21.613], [-19.393, 5.78, 21.613], [-21.675, 4.442, 21.613], [-23.958, 3.104, 21.613], [-21.675, 7.117, 21.613], [-23.958, 5.78, 21.613], [-26.24, 4.442, 21.613], [-28.522, 3.104, 21.613], [-26.24, 7.117, 21.613], [-28.522, 5.78, 21.613], [-30.804, 4.442, 21.613], [-30.804, 7.117, 21.613], [-9.503, 4.442, 23.741], [-9.503, 7.117, 23.741], [-11.785, 5.78, 23.741], [-14.067, 4.442, 23.741], [-11.785, 3.104, 23.741], [-14.067, 7.117, 23.741], [-16.35, 5.78, 23.741], [-18.632, 4.442, 23.741], [-16.35, 3.104, 23.741], [-18.632, 7.117, 23.741], [-20.914, 5.78, 23.741], [-23.197, 4.442, 23.741], [-20.914, 3.104, 23.741], [-23.197, 7.117, 23.741], [-25.479, 5.78, 23.741], [-27.761, 4.442, 23.741], [-25.479, 3.104, 23.741], [-27.761, 7.117, 23.741], [-30.044, 5.78, 23.741], [-30.044, 3.104, 23.741]]}, "notes_on_the_results": {"warnings": ["The ceramic's top, from which the height is taken, is at its highest O, and 0.20 Å above the bare face's. Of the atoms in its outer 1 Å, 5 of 12 O have risen by 0.15 to 0.20 Å, 2 of 6 Ti have risen by 0.11 to 0.12 Å, 6 of 12 O have sunk by 0.17 to 0.32 Å and 3 of 3 Ca have sunk by 0.20 to 0.22 Å. The rest have kept their heights within 0.1 Å."]}, "run_times": ["search of a film's placings with PET-MAD (200 atoms): 191 s on 16 vCPUs (AMD EPYC).", "r²SCAN+rVV10 relaxation of a slab, 5 runs (80 to 200 atoms): 79 to 1,267 s each on 16 vCPUs (AMD EPYC, Intel Xeon).", "r²SCAN+rVV10 levels of a slab (200 atoms): 207 s on 16 vCPUs (AMD EPYC)."]}